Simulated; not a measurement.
{"formula": "SrAgScTe3", "space_group": "P2_1/m", "property": "Seebeck coefficient against doping and temperature", "of": {"carriers": "electrons"}, "method": {"name": "Boltzmann equation at a constant relaxation time, on r²SCAN's bands with spin–orbit coupling and without rVV10", "program": "The DFT code and BoltzTraP2 26.3.1", "known_error": "In our tests on 18 doped crystals with gaps under 1 eV in r²SCAN, it missed 76 measured coefficients by 24 μV/K in the median, and nine in ten by under 100. Our checks add no k-points between the lines that a note describes, so a value can occasionally be off by several times what they show, above all where many bands cross near an edge, as in a supercell."}, "notes": ["Each mass is that of one parabolic band with as many electrons and the same conductivity or Seebeck coefficient. Those are of the electrons alone, and count the undoped crystal's own among them.", "While one sign of carrier conducts, the coefficient depends on how the relaxation time changes with energy, and not on its length. The second set of values has scattering in proportion to the density of states, which in doped crystals missed measurements by more, nearly always falling short, and sometimes had the wrong sign.", "The highest power factor is sought among the dopings of 10¹⁷ to 10²¹ per cm³ that give the coefficient the carriers' own sign, and leave the Fermi level within 0.5 eV of the gap.", "Doping only moves the Fermi level in the static crystal's bands, which is crude at 10²¹ per cm³. Phonon drag and polarons are left out, and whether the crystal can be so doped or so heated isn't calculated.", "The remaining notes are on the crystal's structure and ground state.", "r²SCAN+rVV10 puts Cu's and Ag's filled d levels too high, so such a compound's gap is typically 0.6 to 1.1 eV too narrow, and can close.", "With spin–orbit coupling a gap in r²SCAN+rVV10 is usually too narrow, so it needn't be nearer the real one than the gap without."], "caution": "Some of these results are doubtful; see the notes after them.", "structure": {"cell": {"a": 8.539, "b": 4.307, "c": 9.882, "beta": 104.96}, "sites": [["Ag", "2e", 0.0809, 0.25, 0.0857], ["Sr", "2e", 0.207, 0.25, 0.7598], ["Sc", "2e", 0.6791, 0.25, 0.6645], ["Te", "2e", 0.0971, 0.25, 0.371], ["Te", "2e", 0.5616, 0.25, 0.3548], ["Te", "2e", 0.7252, 0.25, 0.968]], "relaxed_in": "r²SCAN+rVV10", "starting_structure": "a calculated one from the Alexandria database"}, "values": {"net_doping_per_cm3": [1e+18, 1e+19, 1e+20, 1e+21], "seebeck_coefficient_microvolt_per_K": {"300 K": [-450, -257, -94, -22], "600 K": [-339, -336, -153, -40], "900 K": [-49, -264, -194, -57]}, "seebeck_coefficient_with_scattering_by_density_of_states_microvolt_per_K": {"300 K": [-395, -205, -69, 8], "600 K": [-254, -291, -120, 13], "900 K": [-31, -219, -152, 7]}, "seebeck_coefficient_by_axis_microvolt_per_K": {"best conducting": {"300 K": [-454, -261, -99, -29], "600 K": [-326, -342, -160, -52], "900 K": [-50, -270, -204, -71]}, "second": {"300 K": [-449, -256, -93, -11], "600 K": [-430, -335, -149, -16], "900 K": [-138, -312, -185, -26]}, "third": {"300 K": [-416, -220, -37, -26], "600 K": [134, -260, -89, -76], "900 K": [231, 165, -132, -150]}}, "conductivity_over_relaxation_time_1e18_per_ohm_m_s": {"300 K": [0.053, 0.52, 4.8, 30], "600 K": [0.068, 0.47, 4.4, 28], "900 K": [0.37, 0.56, 4.0, 26]}, "conductivity_over_relaxation_time_by_axis_1e18_per_ohm_m_s": {"best conducting": {"300 K": [0.077, 0.77, 7.3, 55], "600 K": [0.11, 0.72, 6.9, 53], "900 K": [0.6, 0.89, 6.5, 50]}, "second": {"300 K": [0.074, 0.73, 6.5, 32], "600 K": [0.085, 0.65, 6.0, 30], "900 K": [0.39, 0.7, 5.3, 27]}, "third": {"300 K": [0.0083, 0.079, 0.44, 1.4], "600 K": [0.014, 0.05, 0.33, 1.3], "900 K": [0.13, 0.091, 0.26, 1.5]}}, "undoped_seebeck_coefficient_microvolt_per_K": {"300 K": 83, "600 K": 9, "900 K": -7}, "undoped_seebeck_coefficient_with_scattering_by_density_of_states_microvolt_per_K": {"300 K": 299, "600 K": 84, "900 K": 3}, "undoped_seebeck_coefficient_by_axis_microvolt_per_K": {"best conducting": {"300 K": 181, "600 K": 36, "900 K": -8}, "second": {"300 K": -155, "600 K": -110, "900 K": -79}, "third": {"300 K": 276, "600 K": 221, "900 K": 202}}, "undoped_conductivity_over_relaxation_time_1e18_per_ohm_m_s": {"300 K": 0.00024, "600 K": 0.049, "900 K": 0.37}, "undoped_conductivity_over_relaxation_time_by_axis_1e18_per_ohm_m_s": {"best conducting": {"300 K": 0.00039, "600 K": 0.08, "900 K": 0.59}, "second": {"300 K": 0.00023, "600 K": 0.05, "900 K": 0.38}, "third": {"300 K": 8.6e-05, "600 K": 0.018, "900 K": 0.13}}, "undoped_carriers_of_each_sign_per_cm3": {"300 K": 2000000000000000.0, "600 K": 5e+17, "900 K": 4.4e+18}, "fermi_level_above_the_conduction_band_bottom_eV": {"300 K": [-0.07, 0.0, 0.1, 0.44], "600 K": [-0.19, -0.08, 0.08, 0.43], "900 K": [-0.22, -0.15, 0.04, 0.4]}, "conductivity_mass_in_electron_masses": {"300 K": [0.53, 0.54, 0.59, 0.95], "600 K": [0.59, 0.6, 0.64, 1.0], "900 K": [0.66, 0.66, 0.7, 1.1]}, "seebeck_mass_in_electron_masses": {"300 K": [0.71, 0.72, 0.72, 0.75], "600 K": [0.7, 0.7, 0.68, 0.67], "900 K": [0.67, 0.67, 0.66, 0.64]}, "highest_power_factor_over_relaxation_time_1e10_W_per_m_K2_s": {"300 K": 4.7, "600 K": 10, "900 K": 16}, "doping_at_that_power_factor_per_cm3": {"300 K": 5e+19, "600 K": 9e+19, "900 K": 2e+20}, "seebeck_coefficient_at_that_power_factor_microvolt_per_K": {"300 K": -140, "600 K": -162, "900 K": -162}, "gap_of_these_bands_eV": 0.45}, "ground_state": {"method": "r²SCAN+rVV10", "program": "dft", "energy_above_hull_meV_per_atom": 0, "magnetic_order": "none"}, "notes_on_the_results": {"notes": ["The undoped crystal's own electrons and holes change the coefficient by 10 μV/K or more up to 10¹⁸ per cm³ at 600 K and up to 10¹⁹ at 900 K, and the second set's often at heavier doping and lower temperature too. Those values hang on the gap, and on giving electrons and holes the same relaxation time. r²SCAN usually makes a gap too narrow. HSE06 gives these bands a gap of 0.81 eV.", "The bands have a gap of 0.45 eV, against a gap of 0.61 eV without spin–orbit coupling.", "Within 0.3 eV of their bottom, the conduction bands have minima at the zone-boundary point k = (0, 0, 0.5) (one valley). Here k is in the reciprocal axes of the conventional cell. Valleys with a barrier of under 15 meV between them count as one. Where two bands cross, the interpolation can make the crossing look like a valley.", "The sums count the calculated bands' states within 1.2 eV of the band edges, with BoltzTraP2's limit on the Fermi function's argument (fd._FD_XMAX) set to 60. For the second set, our script finds the mean squared velocity at each energy in bins of 0.005 meV, on up to eight randomly shifted k-meshes.", "BoltzTraP2 interpolated the bands from 395 k-points that symmetry leaves distinct, and misses further points near the edges by about 1 meV. The crystal's lattice planes lie up to 9.5 Å apart, so each k-point near a band edge was put on a line of 12 across the zone, at right angles to those planes. As a check, the sums were repeated with lines of half as many, and with a Fourier series that is smoother from one line to the next, each time with other random shifts. That changes the given tables of Seebeck coefficients and conductivities by 3% or less, with a coefficient's size taken as at least 86 μV/K and at most 500.", "The undoped values hang on the gap, and the coefficient above all on the assumption that electrons and holes have the same relaxation time. At 900 K the two sets disagree even in its sign, so the bands alone don't settle it. At 300 K they hold only for a perfect crystal, since a real one's defects can outnumber so few carriers.", "The values without an axis are for grains of all orientations side by side. In so low a symmetry the axes are the conductivity's principal ones, which are found anew at each doping and temperature. It can conduct under 5% as well along the third as it does at best, so the coefficient there is of little use, and a few carriers of the other sign can set it."]}, "run_times": {"this_property": ["r²SCAN single point, 2 runs (12 atoms): 17 s (30 k-points) and 47 s (120 k-points) on 4 vCPUs (Intel Xeon).", "r²SCAN single point with band energies (12 atoms, 72 k-points, bands at 120 k-points): 33 s on 16 vCPUs (Intel Xeon).", "r²SCAN single point with band energies (12 atoms, 72 k-points, bands at 20 k-points): 44 s on 4 vCPUs (Intel Xeon).", "r²SCAN+SOC single point with band energies, 3 runs (12 atoms, 60 k-points): from 83 s (bands at 39 k-points) to 98 s (bands at 100 k-points) on 16 vCPUs (Intel Xeon), summing to 4.5 min.", "r²SCAN+SOC single point with band energies (12 atoms, 60 k-points, bands at 206 k-points): 3.2 min on 16 vCPUs (Intel Xeon).", "BoltzTraP2, band interpolation and Boltzmann transport, 3 runs (12 atoms, 10 bands): from 11 s (293 irreducible k-points) to 13 s (395 irreducible k-points) on 4 vCPUs (AMD EPYC), summing to 35 s.", "BoltzTraP2, band interpolation and search for valleys (12 atoms, 10 bands, 195 irreducible k-points): 4 s on 4 vCPUs (Intel Xeon).", "Together these used 2.4 vCPU-hours."]}}